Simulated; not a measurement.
{"formula": "Mn5Ga2B2", "space_group": "Cmce", "property": "surface energy and work function", "of": {"face": "(1 1 0)", "termination": "half a plane of Mn, with Mn at 0.35 Å and B at 0.59 Å beneath it as cut"}, "method": {"name": "r²SCAN on a slab", "program": "dft"}, "notes": ["The cut leaves half of one plane on each side, and a face that ends in a whole plane can have very different values.", "The cut breaks 24.9 Mn–Mn (2.48 to 2.88 Å), 14.9 Mn–B (2.19 to 2.24 Å), 14.9 Mn–Ga (2.58 to 2.66 Å), 5.0 Ga–Ga (2.82 Å) and 2.5 B–B (1.81 Å) bonds per nm², for the two new faces together.", "The slab is bare and stoichiometric. A learned potential (PET-OMat) chose its cut and starting positions, from which r²SCAN relaxed it.", "The remaining notes are on the crystal's structure and ground state.", "r²SCAN can give a metal moments that are too large, or that the real one lacks, and can choose the wrong order."], "caution": "Some of these results are doubtful; see the notes after them.", "values": {"surface_energy_J_per_m2": null, "work_function_eV": null}, "structure": {"cell": {"a": 13.478, "b": 5.558, "c": 5.52}, "sites": [["Mn", "4a", 0, 0, 0], ["Mn", "16g", 0.1073, 0.1759, 0.3193], ["Ga", "8d", 0.2321, 0, 0], ["B", "8f", 0, 0.1141, 0.6164]], "relaxed_in": "r²SCAN", "starting_structure": "a calculated one from the Alexandria database", "slab": {"atoms": 72, "thickness_A": 10.3, "surface_cell": {"a": 5.52, "b": 14.58, "gamma": 90.0}}}, "ground_state": {"method": "r²SCAN", "program": "dft", "energy_above_hull_meV_per_atom": 91, "magnetic_order": "antiferromagnetic"}, "notes_on_the_results": {"notes": ["The slab, or the cell that it's set against, may not have kept the crystal's state of spins and orbitals. So its figures are unreliable, and none is given as a value."], "on_the_method": {"known_error": "None applies, since it gives no value."}}, "run_times": {"this_property": ["The learned potential PET-OMat, first guess at the structure, which DFT may not use (36 atoms): 10 s on 4 vCPUs (AMD EPYC).", "The learned potential PET-OMat, screening and relaxations of candidate slabs, 4 runs: from 68 s (at most 96 atoms, 1 face) to 5.0 min (at most 117 atoms, 5 faces) on 16 vCPUs, summing to 10 min.", "r²SCAN relaxation in a fixed cell (36 atoms, 49 k-points, spin-polarised, cell with vacuum, 5 steps): 53 s on 16 vCPUs (Intel Xeon 6975P-C).", "r²SCAN single point (36 atoms, 100 k-points, spin-polarised, cell with vacuum): 2.9 min on 16 vCPUs (AMD EPYC).", "r²SCAN single point (36 atoms, 500 k-points, spin-polarised): 5 s on one H100 GPU.", "r²SCAN relaxation in a fixed cell, 4 runs (72 atoms, 21 k-points, spin-polarised, cell with vacuum): from 7.8 min to 16 min (both of those: 6 steps) on 16 vCPUs (Intel Xeon), summing to 50 min.", "r²SCAN single point, 6 runs (spin-polarised): from 81 s (36 atoms, 600 k-points) to 21 min (72 atoms, 40 k-points, cell with vacuum) on 16 vCPUs (Intel Xeon), summing to 40 min.", "Together these used 28 vCPU-hours and 5 s of an H100.", "These runs were for 5 cuts of its faces together."]}}